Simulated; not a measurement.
{"formula": "Ni2TaAl", "space_group": "P6_3/mmc", "property": "orbital make-up of the electronic states", "method": {"name": "r²SCAN, with Löwdin's projections of the states", "program": "our DFT code", "known_error": "In our tests on 61 crystals, our DFT code and VASP agreed within 0.05 eV on a centre and 1 point on a share nine times in ten, but another choice of orbitals often changes a share by 10 to 60% of itself, and typically moves a centre by 0.1 eV, or by 0.3 for an early metal's d and 0.7 for a metal's p."}, "notes": ["Our DFT code projects the states on free atoms' orbitals, made orthogonal by Löwdin's method, and our own script averages over energy, so counts and shares are approximate.", "A shell's centre is the mean energy of the middle 80% of its filled states, over all its element's atoms, and its marks are the means around their 10% and 90% points. Its count includes its share of the bonds, so a formally empty shell has one too.", "Energies are from the Fermi level, and states are counted down to −12 eV, or −17 for Ta 5d and Al 3p. A shell may have gaps between its marks, so its centre is a mean and needn't be a level. Weight in a distant band can pull a mark far out, and the centre too.", "Densities of states are of both spins, and are converged to about 5%, except beside narrow peaks and in dips. Those at the Fermi level are averaged over about 0.1 eV, so beside a steep edge they take in its tail.", "The rest of the states lies in shells that aren't named, such as most elements' outer s, or in no orbital, as between the atoms. Most metals' empty p shells aren't projected on, so their neighbours' counts and shares take in part of that weight.", "These states are calculated without spin–orbit coupling, which would split Ta 5d."], "caution": "The crystal's structure or ground state is in some doubt; see the notes after the results.", "values": {"filled_shells": {"Ni 3d": {"electrons_per_atom": 8.8, "centre_eV": -2.66, "lower_mark_eV": -4.2, "upper_mark_eV": -1.4}, "Ta 5d": {"electrons_per_atom": 4.0, "centre_eV": -2.96, "lower_mark_eV": -5.6, "upper_mark_eV": -0.7}, "Al 3p": {"electrons_per_atom": 2.6, "centre_eV": -3.63, "lower_mark_eV": -6.8, "upper_mark_eV": -0.8}}, "states_at_the_fermi_level_per_eV_per_atom": 0.48, "mean_states_per_eV_per_atom_in_ranges_from_the_fermi_level": {"−1.5 to 0 eV": 0.63, "−0.3 to 0 eV": 0.32, "0 to 0.3 eV": 0.58, "0 to 1.5 eV": 0.43}, "shares_at_the_fermi_level_percent": {"Ni 3d": 49, "Ta 5d": 34, "Al 3p": 13, "the rest": 4}, "states_at_the_fermi_level_per_eV_per_atom_of_its_element": {"Ni 3d": 0.47, "Ta 5d": 0.65, "Al 3p": 0.25}}, "structure": {"cell": {"a": 4.007, "c": 7.651}, "sites": [["Ni", "4f", "1/3", "2/3", 0.5861], ["Ta", "2c", "1/3", "2/3", 0.25], ["Al", "2a", 0, 0, 0]], "relaxed_in": "r²SCAN", "starting_structure": "a calculated one from the Alexandria database"}, "ground_state": {"method": "r²SCAN", "program": "our DFT code", "energy_above_hull_meV_per_atom": 0, "magnetic_order": "ferromagnetic", "kind_of_order_is_decided_in_this_method": false}, "notes_on_the_results": {"notes": ["Within 1.5 eV of the Fermi level the density of states, per eV and atom and averaged over about 0.1 eV, is highest (1.52) at the lower end of that range. Within 1.5 eV of the Fermi level it is lowest (0.24) at +1.10 eV.", "The remaining notes are on the crystal's structure and ground state.", "The magnetic order is undecided, since the lowest states are too close to rank with confidence. DFT often gives a metal weak moments that the real one lacks, so this one's may not be real."]}, "run_times": {"this_property": ["Our DFT code, r²SCAN single point with density of states (8 atoms, 500 k-points, 3,249-point k-mesh for the density of states, spin-polarised): 50 s on 16 vCPUs (Intel Xeon)."]}}